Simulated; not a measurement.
{"formula": "Sr2Zn3(PO4)2(TeO3)2", "space_group": "P2_1/c", "property": "electric field gradients and quadrupole couplings", "method": {"name": "r²SCAN", "program": "dft", "known_error": "In our tests on 74 crystals, 83 quadrupole couplings of various elements lay typically 10% from the measured ones, and within 25% four times in five, though small ones can be far off."}, "notes": ["The gradients are for atoms at rest. Vzz is the tensor's principal value of largest size. A coupling is the size of eQVzz/h, for the isotope's tabulated quadrupole moment Q (Stone, IAEA, INDC(NDS)-0833, 2021). A site's number counts its element's sites in the structure's order.", "Spin–orbit coupling is left out, which can move the gradients at and beside Te. In our tests it moved some heavy elements' by next to nothing, and Bi's in Bi₂Se₃ by over half.", "The remaining notes are on the crystal's structure and ground state.", "The gap in r²SCAN is typically 20 to 30% too narrow, by our tests."], "caution": "Some of these results are doubtful; see the notes after them.", "structure": {"cell": {"a": 5.232, "b": 7.83, "c": 15.321, "beta": 90.85}, "sites": [["Sr", "4e", 0.4998, 0.0487, 0.7984], ["Zn", "2a", 0, 0, 0], ["Zn", "4e", 0.0111, 0.1128, 0.3827], ["P", "4e", 0.0476, 0.2389, 0.1932], ["Te", "4e", 0.4901, 0.2284, 0.5087], ["O", "4e", 0.1147, 0.1097, 0.1216], ["O", "4e", 0.1596, 0.0842, 0.67], ["O", "4e", 0.2035, 0.1844, 0.2767], ["O", "4e", 0.2381, 0.7426, 0.2888], ["O", "4e", 0.2482, 0.7357, 0.5735], ["O", "4e", 0.2921, 0.0486, 0.4595], ["O", "4e", 0.2937, 0.1031, 0.9467]], "relaxed_in": "r²SCAN", "starting_structure": "a measured one from the Crystallography Open Database"}, "values": {"sites": {"Sr": {"Vzz_1e21_V_per_m2": 1.1, "asymmetry": 0.79, "isotope": "87Sr", "quadrupole_coupling_size_MHz": 8.15, "highest_NQR_line_MHz": 1.29}, "Zn1": {"Vzz_1e21_V_per_m2": -11.9, "asymmetry": 0.94, "Vzz_axis": "towards a neighbouring O", "isotope": "67Zn", "quadrupole_coupling_size_MHz": 35.1, "highest_NQR_line_MHz": 9.36}, "Zn2": {"Vzz_1e21_V_per_m2": 4.38, "asymmetry": 0.36, "Vzz_axis": "at 80° to its shortest bond (to O)", "isotope": "67Zn", "quadrupole_coupling_size_MHz": 12.9, "highest_NQR_line_MHz": 3.78}, "P": {"Vzz_1e21_V_per_m2": -1.54, "asymmetry": 0.98}, "Te": {"Vzz_1e21_V_per_m2": -48.4, "asymmetry": 0.17}, "O1": {"Vzz_1e21_V_per_m2": 8.34, "asymmetry": 0.23, "isotope": "17O", "quadrupole_coupling_size_MHz": 5.16, "highest_NQR_line_MHz": 1.53}, "O2": {"Vzz_1e21_V_per_m2": 8.7, "asymmetry": 0.44, "isotope": "17O", "quadrupole_coupling_size_MHz": 5.38, "highest_NQR_line_MHz": 1.56}, "O3": {"Vzz_1e21_V_per_m2": 8.05, "asymmetry": 0.49, "isotope": "17O", "quadrupole_coupling_size_MHz": 4.98, "highest_NQR_line_MHz": 1.43}, "O4": {"Vzz_1e21_V_per_m2": 8.03, "asymmetry": 0.07, "isotope": "17O", "quadrupole_coupling_size_MHz": 4.97, "highest_NQR_line_MHz": 1.49}, "O5": {"Vzz_1e21_V_per_m2": 10.3, "asymmetry": 0.27, "isotope": "17O", "quadrupole_coupling_size_MHz": 6.41, "highest_NQR_line_MHz": 1.9}, "O6": {"Vzz_1e21_V_per_m2": 10.4, "asymmetry": 0.54, "isotope": "17O", "quadrupole_coupling_size_MHz": 6.42, "highest_NQR_line_MHz": 1.83}, "O7": {"Vzz_1e21_V_per_m2": 9.46, "asymmetry": 0.39, "isotope": "17O", "quadrupole_coupling_size_MHz": 5.86, "highest_NQR_line_MHz": 1.71}}}, "ground_state": {"method": "r²SCAN", "program": "dft", "energy_above_hull_meV_per_atom": 0, "magnetic_order": "none"}, "notes_on_the_results": {"notes": ["Where the asymmetry is near 1, Vzz's sign and axis say little."]}, "run_times": {"this_property": ["r²SCAN single point with electric field gradients (46 atoms, 64 k-points): 29 s on 16 vCPUs (AMD EPYC)."]}}